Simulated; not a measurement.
{"formula": "BiGaSeO6", "space_group": "P-31c", "property": "electric field gradients and quadrupole couplings", "method": {"name": "r²SCAN", "program": "dft", "known_error": "In our tests on 74 crystals, 83 quadrupole couplings of various elements lay typically 10% from the measured ones, and within 25% four times in five, though small ones can be far off."}, "notes": ["The gradients are for atoms at rest. Vzz is the tensor's principal value of largest size. A coupling is the size of eQVzz/h, for the isotope's tabulated quadrupole moment Q (Stone, IAEA, INDC(NDS)-0833, 2021, and for Bi arXiv:2503.19488). The gradients are calculated with harder PAW data than usual, which can change the gradients at elements other than Bi by about a tenth.", "Spin–orbit coupling is left out, which can move the gradients at and beside Bi. In our tests it moved some heavy elements' by next to nothing, and Bi's in Bi₂Se₃ by over half.", "The remaining notes are on the crystal's structure and ground state.", "With spin–orbit coupling a gap in r²SCAN is usually too narrow, so it needn't be nearer the real one than the gap without."], "values": {"sites": {"Bi": {"Vzz_1e21_V_per_m2": -12.0, "asymmetry": 0.0, "Vzz_axis": "along c", "isotope": "209Bi", "quadrupole_coupling_size_MHz": 123, "highest_NQR_line_MHz": 20.5}, "Ga": {"Vzz_1e21_V_per_m2": 2.98, "asymmetry": 0.0, "isotope": "69Ga", "quadrupole_coupling_size_MHz": 12.3, "highest_NQR_line_MHz": 6.17}, "Se": {"Vzz_1e21_V_per_m2": 1.2, "asymmetry": 0.0}, "O": {"Vzz_1e21_V_per_m2": 14.2, "asymmetry": 0.65, "isotope": "17O", "quadrupole_coupling_size_MHz": 8.77, "highest_NQR_line_MHz": 2.46}}}, "structure": {"cell": {"a": 5.015, "c": 9.937}, "sites": [["Bi", "2b", 0, 0, 0], ["Ga", "2c", "1/3", "2/3", 0.25], ["Se", "2d", "2/3", "1/3", 0.25], ["O", "12i", 0.0238, 0.3875, 0.6459]], "relaxed_in": "r²SCAN", "starting_structure": "a calculated one from the Alexandria database"}, "ground_state": {"method": "r²SCAN", "program": "dft", "energy_above_hull_meV_per_atom": 58, "magnetic_order": "none"}, "notes_on_the_results": {"notes": ["By Löwdin's projections, Bi's p orbital along the axis of Vzz holds 0.50 electrons, and the two across it 0.45 each on average. These counts move charge from anions to cations, so they compare only between sites with like neighbours, and to about 0.03 electron. In our tests an imbalance of under 0.2 electron followed the gradient poorly.", "The remaining notes are on the crystal's structure and ground state.", "Without spin–orbit coupling, a wide gap in r²SCAN of an oxide of Bi is typically within about 10% of the measured edge of absorption."]}, "run_times": {"this_property": ["r²SCAN single point with electric field gradients (18 atoms, 256 k-points, 800 eV cutoff): 40 s on 4 vCPUs (AMD EPYC).", "r²SCAN single point (18 atoms, 256 k-points): 22 s on 4 vCPUs (AMD EPYC).", "Together these used 4.1 vCPU-minutes."]}}